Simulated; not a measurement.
{"formula": "YAu2Ga", "space_group": "P6_3/mmc", "property": "surface energy and work function", "of": {"face": "(1 0 -1 0)", "terminations": ["YAu2, with YAu2 at 1.31 Å beneath it as cut", "2 Ga, with YAu2 at 1.31 Å beneath it as cut"]}, "method": {"name": "r²SCAN on a slab", "program": "dft", "known_error": "In our r²SCAN tests, work functions were 0.2 eV too low on average and up to 0.7 (37 faces of 16 crystals), and five elements' mean surface energies within 21% of measurement; compounds' are untested."}, "notes": ["The surface stress is rough: in our test on one face of a metal, it went from 0.8 to 1.9 N/m with the mesh and the thickness.", "The cut breaks 14.6 Au–Ga (2.73 Å), 14.6 Y–Ga (3.46 Å), 9.7 Y–Au (3.00 Å) and 4.9 Au–Au (3.06 Å) bonds per nm², for the two new faces together.", "The slab's two sides differ, so its energy and stress are their means, and any pair of numbers is in the order of the terminations.", "The slab is bare and stoichiometric. A learned potential (PET-OMat) chose its cut and starting positions, from which r²SCAN relaxed it, with its middle held. A reconstruction may have been missed, and no other thickness was tried.", "The values leave out spin–orbit coupling."], "structure": {"cell": {"a": 4.533, "c": 9.064}, "sites": [["Y", "2c", "1/3", "2/3", 0.25], ["Au", "4f", "1/3", "2/3", 0.5875], ["Ga", "2a", 0, 0, 0]], "relaxed_in": "r²SCAN", "starting_structure": "a calculated one from the Alexandria database", "slab": {"atoms": 24, "thickness_A": 11.8, "surface_cell": {"a": 4.53, "b": 9.06, "gamma": 90.0}}}, "values": {"mean_surface_energy_J_per_m2": 1.19, "work_function_eV": [3.7, 4.53], "mean_tensile_surface_stress_averaged_over_directions_N_per_m": 1.3, "outer_atoms_move_out_from_slab_middle_A": [{"Y": -0.17, "Au": -0.18}, {"Ga": -0.14}]}, "ground_state": {"method": "r²SCAN", "program": "dft", "energy_above_hull_meV_per_atom": 17, "magnetic_order": "none"}, "notes_on_the_results": {"notes": ["Another cut of this face gives 1.23 J/m²."]}, "run_times": {"this_property": ["The learned potential PET-OMat, first guess at the structure, which DFT may not use (8 atoms): 7 s on 4 vCPUs (AMD EPYC).", "The learned potential PET-OMat, screening and relaxations of candidate slabs, 4 runs (at most 112 atoms): from 41 s (1 face) to 6.5 min (13 faces) on 16 vCPUs (AMD EPYC), summing to 10 min.", "r²SCAN relaxation in a fixed cell, 7 runs (cell with vacuum): from 16 s (16 atoms, 64 k-points, 4 steps) to 1.9 min (64 atoms, 16 k-points, 7 steps) on 16 vCPUs, summing to 6.5 min.", "r²SCAN single point, 10 runs: from 10 s (16 atoms, 144 k-points, cell with vacuum) to 2.4 min (48 atoms, 36 k-points, cell with vacuum) on 16 vCPUs, summing to 9.9 min.", "r²SCAN single point, 3 runs (8 atoms): from 28 s (1,152 k-points) to 2.2 min (1,320 k-points) on 4 vCPUs (Intel Xeon), summing to 4.0 min.", "Together these used 7.3 vCPU-hours.", "These runs were for 7 cuts of its faces together."]}}